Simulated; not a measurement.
{"formula": "ScVO4", "space_group": "I4_1/a", "property": "point defect", "of": {"defect": "O vacancy"}, "method": {"name": "HSE06 supercell at one k-point, with the atoms held where r²SCAN left them after a search in PBEsol, and corrected for its size", "program": "VASP 6.6.1, with our DFT code for the band gap and the permittivities, and pydefect 0.10.1 for the correction", "known_error": "Seven anion vacancies' levels were 0.5 eV from measured ones on average."}, "notes": ["Charges from +2 to 0 were calculated, in a supercell of 96 atoms whose images lie 9.7 Å apart. There, at one mean-value k-point, away from Γ, VASP relaxed five defect structures with PBEsol, and then, with r²SCAN, the best at each charge that the defect held. A relaxation stops, often at its first step in the second functional, once it is predicted to gain under 4 meV more in the first or 8 meV in the second, and that gain is counted. One that runs out of steps may have up to 50 meV left. The size correction (after Kumagai and Oba) uses a static permittivity of 16 to 25 by axis.", "In such a compound of V, HSE06's gap may be too wide as well as too narrow, and the levels' depths err with it.", "The remaining notes are on the crystal's structure and ground state.", "In our tests on thirteen oxides of pentavalent V, the gap in r²SCAN was from 13% narrower than the measured one to 30% wider, and more often wider."], "caution": "Some of these results are doubtful; see the notes after them.", "values": {"host_band_gap_eV": 3.98, "stable_charges": null, "transition_levels": [{"charges": "+2/+1", "above_valence_band_eV": null, "below_conduction_band_eV": null}, {"charges": "+1/0", "above_valence_band_eV": null, "below_conduction_band_eV": null}]}, "structure": {"origin_choice": 2, "cell": {"a": 4.851, "c": 10.621}, "sites": [["Sc", "4a", 0, 0.25, 0.125], ["V", "4b", 0, 0.25, 0.625], ["O", "16f", 0.1617, 0.0111, 0.2928]], "relaxed_in": "r²SCAN", "starting_structure": "a calculated one from the Open Quantum Materials Database"}, "ground_state": {"method": "r²SCAN", "program": "our DFT code", "energy_above_hull_meV_per_atom": 24, "magnetic_order": "none"}, "notes_on_the_results": {"notes": ["VASP then ran HSE06 on three of the defect's structures and on the perfect cell, with the atoms held. Those are the states that were stable in r²SCAN or might become so, and the hybrid hasn't tested any other charge. The valence-band top is the perfect cell's highest level, moved by r²SCAN's step from its k-point to the true top, and the gap of 4.0 eV is HSE06's by our DFT code.", "The study in r²SCAN has these doubts. A separate search, for the crystal's neutral vacancies, which our DFT code relaxed from a learned potential's guesses, found this defect lower, with a formation energy at the valence-band top of 2.04 eV at a charge of 0. So which charges are stable isn't settled, nor is any level or energy that this undercuts. The hybrid ran only on its structures, so a level beside a charge of +1 and 0 isn't settled here either.", "As the Fermi level rises through the gap, the defect's charge seems to go from +2 to +1, then 0. (+2/+1) isn't settled, and came out 2.28 eV above the valence-band top and 1.70 eV below the conduction-band bottom. (+1/0) isn't settled: at a charge of 0, a further electron may well be held like the one before it, but this method can't show by how much. It isn't known whether the defect can turn negative.", "Counting from the valence-band top, the study from r²SCAN's energies, in the same gap, has (+2/+1) at 2.48 eV; (+1/0) at 3.65 eV. Not all of that study's levels are settled.", "At a charge of +2, its nearest V (at first 1.73 Å away) moves about 0.55 Å outwards. At a charge of +1, with one unpaired electron and 88% of the atoms' spin on one V, its nearest V (at first 1.73 Å away) moves about 0.05 Å outwards.", "At a charge of 0, HSE06 leaves a force of 1.3 eV/Å, net of any in the perfect cell, on an atom of a localised state that misses being stable by 0.22 eV, so that state might gain up to some tenths of an eV by relaxing.", "These further numbers aren't settled. By HSE06's own states, at +2, +1 and 0, (+1/0) lies 0.11 eV inside the conduction band.", "The remaining notes are on the crystal's structure and ground state.", "The crystal lies 24 meV per atom above another structure of this formula, a measured one (COD 4501809) in space group I4_1/amd."]}, "run_times": {"this_property": ["Our DFT code, r²SCAN single point (12 atoms, 75 k-points): 4 s on 4 vCPUs (AMD EPYC).", "Our DFT code, HSE06 single point with band energies (12 atoms, 75 k-points, bands at 1 k-point): 24 s on 16 vCPUs (AMD EPYC).", "Our DFT code, r²SCAN single point with band energies (12 atoms, 147 k-points, bands at 4 k-points): 6 s on 4 vCPUs (AMD EPYC).", "Our DFT code, r²SCAN DFPT Γ-point phonons, permittivity and Born charges with their ground state (12 atoms, 128 k-points, further k-points of its own for the field's response): 15 s on 16 vCPUs (AMD EPYC).", "pydefect, finite-size charge corrections, 8 runs: 2 to 3 s each on 4 vCPUs, summing to 22 s.", "Its runs, timed or not, include those on the perfect crystal, and the semilocal search for the defect's structures."]}}